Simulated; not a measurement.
{"property": "XPS core-level shifts at a defect", "host": "germanium", "formula": "Ge", "space_group": "Fd-3m", "defect": "Ga on a site of Ge next to a vacancy of Ge", "symbol": "Ga_Ge–v_Ge(-3)", "charge": -3, "series": ["Core-level shifts of Ga in germanium", "Core-level shifts of the host's atoms around a guest on a site of Ge next to a vacancy of Ge in germanium"], "method": "Every value is calculated by DFT, and not measured, in the plane-wave PAW program VASP 6.6.1. The cell has 216 sites, on the measured lattice (at 298 K, doi:10.1107/S0021889875010965), with one mean-value k-point, a cutoff of 410 eV, a finer grid for the density than usual and the PAW files Ga_d_GW and Ge_GW. The Ge that gets a hole has Ge_d_GW instead, whose d shell is in the valence, both with the hole and without, but not in the relaxation or the table of atoms. The start is the lowest state of this charge in an earlier search of many sites, shapes and spins, in r²SCAN and HSE06. Its relaxation is in the meta-GGA r²SCAN, as a closed shell. That state's bonds, charges and core levels are used to choose at most three atoms, within 5.5 Å of the defect. On that structure, r²SCAN, the screened hybrid HSE06 and the GGA PBEsol give each one's binding energy as the difference of two total energies (ΔSCF), without and with a whole core hole. Its electron leaves the cell, the valence electrons relax, and the atoms and the other core electrons are held. The hole has no spin, and there is no spin–orbit coupling. Such an energy holds a constant of the PAW file, so only its shift is given, from a reference in the same supercell. Our own code aligns each cell with the perfect one by its far atoms' core levels, and takes out the potential of a charged defect's images, as Kumagai and Oba's point charges (Phys. Rev. B 89, 195205) in the crystal's calculated static permittivity. Bader charges are from critic2, with the smooth valence density summed in the whole density's basins, so they can differ from all-electron ones. The warm-ups start from neutral atoms' density, which in a charged cell draws a harmless warning from VASP's mixer (BRMIX).", "definitions": "A positive shift is to a higher binding energy. It's that between two peaks of one sample, with one Fermi level, in the limit of few defects. A defect that moves the Fermi level also moves all the peaks together, which isn't counted. A charged defect's own potential is counted, with no screening by free carriers or by a nearby defect of the other sign. The initial-state part is from the Kohn–Sham core level in the ground state, and the screening part is the rest, which is negative where the electrons screen the hole better than at the reference. The final state is the one that an SCF with a closed shell reached, and there are no satellites, widths or intensities. Few atoms lie beside a dilute defect, so a shift doesn't show that its peak could be seen. A small v is a vacancy.", "lab_check": "This method missed its lab check, whose mark was a mean miss of 25%. On 36 shifts of a host's atom with one or two known bonds changed, r²SCAN's mean miss was 0.63 eV, or 56% of the measured shifts' mean size (59% in HSE06 and 52% in PBEsol). Of the 34 that were measured at 0.3 eV or more, it gave 33 the right sign and 1 almost no shift, but it gave the smaller shift of Si–H in silicon the wrong sign. All are lines of O, C, Si, Ge or As, so no metal's line was checked, and none was measured at a lone defect in a bulk crystal. They are of the same bond at a surface, at an interface or in a film, where its strain, screening and charge differ. Our shift was too large in 13 of the 14 where our defect was charged (mostly O–H), and too small in 15 of the 22 where it was neutral. On 6 shifts between two forms of a guest, mostly in heavily doped or implanted samples, r²SCAN's mean miss was 2.55 eV (89%), with every sign right. Most of that miss is from two shifts in SiO₂ between forms of opposite charge, which it made about 2.5 times too large.", "known_error": "In our tests in r²SCAN, a cell about twice as large moved 35 shifts at 16 charged defects by a mean 0.02 eV (1.5% of their mean size) and at most 0.08, and 12 shifts at 6 neutral ones by a mean 0.04 eV (6%) and at most 0.15, at a deep defect in silicon. A cutoff of 600 eV with harder PAW files for the light elements moved 20 shifts by a mean 0.01 eV (0.7%). Like atoms' core levels in the perfect cells differ by up to 0.04 eV, and mostly by under 0.01, so a shift of under 0.1 eV means little. Searching 61 defects again, with three times the random moves, found a lower state at 7 of their 183 stable charges (4%).", "notes": ["With one k-point, atoms that should be alike beside a deep defect in silicon can differ in their places and shifts, and the most shifted of them is the one given. This host's narrow gap probably gives it the same error."], "lines": [{"line": "Ga 2p", "atom": "Ga1", "which": "the defect's own Ga", "neighbours_in_r²SCAN": "3 Ge at 2.42 to 2.43 Å", "Bader_charge_in_r²SCAN_e": 0.37, "against": "the line of Ga_Ge(-1) in the same crystal", "note": "With the hole the lowest empty level lies only 0.19 eV in r²SCAN and 0.16 eV in PBEsol above the highest filled one, at this k-point, and the far atoms feel only part of the charge that they do of a hole in the perfect crystal (63% in r²SCAN, 74% in HSE06 and 55% in PBEsol). So some charge may have fallen towards that hole, or another final state may lie close by, and this shift is less sure.", "shift_eV": {"r²SCAN": 0.16, "HSE06": 0.29, "PBEsol": 0.04}, "agreement_between_methods": "The three methods don't settle the sign, as at least one is within 0.1 eV of zero. They span 0.25 eV, or 153% of their mean size.", "parts_in_r²SCAN_eV": {"initial_state": 0.26, "screening": -0.1}, "alignment_and_images_included_in_r²SCAN_eV": -0.32, "reference_sites_in_r²SCAN": [{"neighbours": "4 Ge at 2.42 to 2.43 Å", "Bader_charge_e": 0.34}]}, {"line": "Ge 2p", "atom": "Ge5", "which": "the Ge whose bonds the defect changes most, or one of several such, which is on or near a site of its own, 2.4 Å from the nearest part of the defect", "neighbours_in_r²SCAN": "1 Ga at 2.42 Å and 3 Ge at 2.44 to 2.47 Å", "Bader_charge_in_r²SCAN_e": -0.12, "against": "the line of Ge in the perfect crystal", "note": "With the hole the lowest empty level lies only 0.15 eV in PBEsol above the highest filled one, at this k-point. So some charge may have fallen towards that hole, or another final state may lie close by, and this shift is less sure.", "shift_eV": {"r²SCAN": -0.73, "HSE06": -0.73, "PBEsol": -0.7}, "agreement_between_methods": "The three methods agree on the sign. They span 0.03 eV, or 4% of their mean size.", "parts_in_r²SCAN_eV": {"initial_state": -0.69, "screening": -0.04}, "alignment_and_images_included_in_r²SCAN_eV": -0.46, "reference_sites_in_r²SCAN": [{"neighbours": "4 Ge at 2.45 Å", "Bader_charge_e": 0.0}]}, {"line": "Ge 2p", "atom": "Ge4", "which": "of the Ge at and around the defect, the one with the largest initial-state shift, which is on or near a site of its own, 2.0 Å from the nearest part of the defect", "neighbours_in_r²SCAN": "4 Ge at 2.49 to 3.20 Å", "Bader_charge_in_r²SCAN_e": 0.03, "against": "the line of Ge in the perfect crystal", "shift_eV": {"r²SCAN": -1.2, "HSE06": -1.2, "PBEsol": -1.08}, "agreement_between_methods": "The three methods agree on the sign. They span 0.12 eV, or 10% of their mean size.", "parts_in_r²SCAN_eV": {"initial_state": -1.18, "screening": -0.02}, "alignment_and_images_included_in_r²SCAN_eV": -0.46, "reference_sites_in_r²SCAN": [{"neighbours": "4 Ge at 2.45 Å", "Bader_charge_e": 0.0}]}], "structure_in_r²SCAN": {"shape": "One Ga lies on a 4-fold site of Ge, with 3 Ge at 2.42 to 2.43 Å. A 4-fold site of Ge is empty, 2.55 Å from the Ga.", "largest_force_eV_per_Å": 0.03, "triplet_above_the_closed_shell_at_this_structure_and_k_point_eV": 0.46, "references": {"Ga_Ge(-1)": "One Ga lies on a 4-fold site of Ge, with 4 Ge at 2.42 to 2.43 Å."}, "primitive_cell_Å": ["0.0000 2.8289 -2.8289", "-2.8285 -2.8288 0.0000", "0.0000 2.8289 2.8289"], "supercell_matrix": [[3, 6, 3], [3, 0, 3], [3, 0, -3]], "nearest_image_Å": 17}, "run_times": ["r²SCAN relaxation in VASP, with core levels and a triplet's single point, 2 runs (215 to 216 atoms): 1,368 to 5,956 s each on 16 vCPUs (AMD EPYC).", "r²SCAN relaxation of the perfect cell in VASP, with core levels (216 atoms): 403 s on 16 vCPUs (AMD EPYC).", "r²SCAN single point in VASP, and its Bader charges in critic2, 3 runs (215 to 216 atoms): 744 to 1,285 s each on 16 vCPUs (AMD EPYC).", "r²SCAN single points without a core hole and with each, in VASP, from a semilocal warm-up, 5 runs (215 to 216 atoms): 791 to 1,184 s each on 16 vCPUs (AMD EPYC, Intel Xeon).", "HSE06 single point without a core hole, in VASP, from a semilocal warm-up, 6 runs (215 to 216 atoms): 1,335 to 2,487 s each on 16 vCPUs (AMD EPYC, Intel Xeon).", "HSE06 single point with a core hole, in VASP, from a semilocal warm-up, 5 runs (215 to 216 atoms): 1,626 to 2,989 s each on 16 vCPUs (AMD EPYC, Intel Xeon).", "PBEsol single points without a core hole and with each, in VASP, from a semilocal warm-up, 5 runs (215 to 216 atoms): 379 to 578 s each on 16 vCPUs (AMD EPYC, Intel Xeon).", "PBEsol single point without a core hole, in VASP, from a semilocal warm-up (216 atoms): 180 s on 16 vCPUs (AMD EPYC)."]}